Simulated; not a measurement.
{"formula": "Nb3Al2C", "space_group": "P4_132", "property": "dilute substitutional solute", "of": {"solute": "O", "on_the_site_of": "C"}, "method": {"name": "r²SCAN supercell, relaxed in a fixed cell and corrected for its strain", "program": "dft", "known_error": "In pure non-magnetic metals, plain r²SCAN missed 22 measured heats of solution by 0.13 eV on average and up to 0.5, 32 changes of volume by 0.6 Å³ and up to 3.8, with transition metals' the worst, and 18 bindings with a vacancy by 0.07 eV and up to 0.2, and all three heats at saturation were 0.3 to 0.7 eV too high; no compound was checked."}, "notes": ["One atom of O took the place of one of C in a supercell of 48 atoms that repeats every 10.0 Å, and the atoms were relaxed in the fixed cell."], "structure": {"cell": {"a": 7.095}, "sites": [["Nb", "12d", 0.125, 0.2056, 0.4556], ["Al", "8c", 0.0708, 0.0708, 0.0708], ["C", "4a", 0.375, 0.375, 0.375]], "relaxed_in": "r²SCAN", "starting_structure": "a calculated one from the Materials Project"}, "values": {"replaces": "C", "heat_of_solution_from_its_element_eV": -4.29, "chemical_potential_of_the_replaced_atom_for_that_heat_from_its_element_eV": -1.48, "heat_of_solution_at_saturation_eV": 0.83, "change_of_volume_Å3_per_solute_atom": -2.4}, "ground_state": {"method": "r²SCAN", "program": "dft", "energy_above_hull_meV_per_atom": 0, "magnetic_order": "none"}, "notes_on_the_results": {"notes": ["Its heat of solution on C is −4.29 eV, counted from O₂ molecules, so dissolving it gives off heat. That is for the growth of the host that favours the solute most, with a chemical potential, counted from the element at 0 K, of −1.48 eV for C, in equilibrium with solid NbAl₃ from the Materials Project and solid Nb₂Al from the Materials Project. At saturation the heat on C is 0.83 eV, with chemical potentials, counted from the elements at 0 K, of −5.05 eV for O and −1.42 eV for C, in equilibrium with solid Nb₂Al from the Materials Project, solid Al₂O₃ from the Materials Project and solid Nb₂C from the Materials Project. The higher the heat at saturation, the less dissolves there. The other elements' sites weren't calculated, and may be cheaper.", "Relaxing moves the nearest atoms: 6 Nb by 0.01 Å outwards. The O stays on the site, and as nearest neighbours has 6 Nb at 2.23 Å. By the cell's stress and the host's bulk modulus, each atom of O would shrink the crystal by 2.4 Å³, or 16% of a mean atom's volume. This state has no moments, and no run started with one on the solute.", "No site between the atoms was calculated. The cell was relaxed again after the O had been pushed 0.3 Å off its place, so that no symmetry could hold it. That gained no more than 0.02 eV. A lower form may still have been missed. Zero-point motion and the entropy of vibrations are left out."]}, "run_times": {"this_property": ["Choice of a supercell: 2 s on 16 vCPUs (Intel Xeon).", "r²SCAN single point, 5 runs: from 13 s (24 atoms, 432 k-points) to 54 s (48 atoms, 6×6×6 k-mesh) on 16 vCPUs (AMD EPYC), summing to 2.1 min.", "r²SCAN relaxation in a fixed cell, 3 runs (48 atoms, 3×3×3 k-mesh): from 19 s (4 steps) to 47 s (5 steps) on 16 vCPUs (AMD EPYC), summing to 88 s.", "Together these used 57 vCPU-minutes.", "Its runs, timed or not, include those on the perfect crystal, but not any shared ones behind its elements' energies and its competing phases."]}}